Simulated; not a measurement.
{"formula": "Nb2RuPtSn2", "space_group": "I-42d", "property": "dielectric response", "method": {"name": "r²SCAN perturbation theory, at 0 K", "program": "dft"}, "notes": ["In our tests on crystals that have gaps under 1.5 eV and no Pb or Bi, the electronic permittivity was up to 40% off.", "The indices and the reflectance, at normal incidence, hold well below the gap and above the vibrations, and the polarisability is by Clausius and Mossotti's relation. A single permittivity is a mean over directions, and the single index and the reflectance follow from the mean electronic permittivity. The principal indices are listed lowest first, and the birefringence is their spread.", "Tensors have x along a and y in the plane of a and b, and a Born tensor is that of the atom at its site's listed position, with a row for each direction of the field.", "The listed frequencies are harmonic, at Γ and transverse, with each degenerate set given once. Stability away from Γ wasn't calculated.", "The static permittivity is for a cell that keeps its shape, so it leaves out any part from a piezoelectric strain.", "The values leave out spin–orbit coupling.", "The remaining notes are on the crystal's structure and ground state.", "In an intermetallic compound, boride, carbide or silicide of a transition metal, the gap in r²SCAN can be too wide as well as too narrow."], "caution": "Some of these results are doubtful; see the notes after them.", "values": {"static_permittivity": 33.0, "electronic_permittivity": 21.8, "ionic_permittivity": 11.1, "refractive_index": 4.67, "principal_refractive_indices": [4.669, 4.669, 4.677], "birefringence": 0.008, "reflectance_below_the_gap": 0.419, "electronic_polarisability_Å3_per_formula_unit": 25.0, "static_permittivity_tensor": [[32.6, 0, 0], [0, 32.6, 0], [0, 0, 33.7]], "electronic_permittivity_tensor": [[21.8, 0, 0], [0, 21.8, 0], [0, 0, 21.9]], "born_charges_e": [{"site": "Nb", "mean": 4.51, "tensor": [[4.43, 0, 0], [0, 4.57, 0.77], [0, 0.77, 4.55]]}, {"site": "Ru", "mean": -7.42, "tensor": [[-7.39, 0.23, 0], [-0.23, -7.39, 0], [0, 0, -7.47]]}, {"site": "Pt", "mean": -4.93, "tensor": [[-4.93, -0.12, 0], [0.12, -4.93, 0], [0, 0, -4.95]]}, {"site": "Sn", "mean": 1.66, "tensor": [[1.68, 0, 0], [0, 1.64, 0], [0, 0.14, 1.66]]}], "infrared_active_frequencies_cm-1": [96, 98, 125, 147, 152, 175, 183, 184, 188, 207, 213, 224, 229, 235], "permittivity_that_each_adds": [0.01, 0.1, 0.1, 0.08, 0.6, 0.87, 1.46, 0.28, 0.42, 0.56, 2.37, 1.04, 0.57, 2.66], "other_optical_frequencies_cm-1": [99, 118, 126, 129, 148, 209, 232, 234, 236, 238], "highest_polar_longitudinal_frequency_cm-1": 267}, "structure": {"cell": {"a": 6.215, "c": 12.394}, "sites": [["Nb", "8d", 0.241, 0.25, 0.125], ["Ru", "4a", 0, 0, 0], ["Pt", "4b", 0, 0, 0.5], ["Sn", "8d", 0.7531, 0.25, 0.125]], "relaxed_in": "r²SCAN", "starting_structure": "a calculated one from the Open Quantum Materials Database"}, "ground_state": {"method": "r²SCAN", "program": "dft", "energy_above_hull_meV_per_atom": 0, "magnetic_order": "none"}, "notes_on_the_results": {"notes": ["The k-mesh may be coarse for the vibrations. It wasn't refined further, since a small error in their forces would change the static permittivity by under 4%.", "The least direct gap is only 0.79 eV in r²SCAN, whose gaps are usually too narrow, so the electronic permittivity and the figures that grow with it may be too large. In our tests r²SCAN's ε∞ was 7% above measurement in GaAs, but 29% in Cu₂O, whose band edge has d states.", "Of the 11.1 that the ions add to the mean permittivity, 2.66 comes from the vibration at 235 cm⁻¹ (kinetic energy 66% Ru, 20% Sn and 14% Nb), 2.37 from that at 213 cm⁻¹ (39% Nb, 37% Ru, 13% Pt and 12% Sn) and 1.46 from that at 183 cm⁻¹ (67% Nb and 31% Sn). The lowest vibration that adds 0.1 or more is at 98 cm⁻¹ (52% Sn, 23% Pt and 19% Ru), and adds 0.10. The polar vibrations' mean frequency, weighted by what each adds and taken over inverse squares, is 198 cm⁻¹.", "The lowest optical vibration's kinetic energy is 43% Pt and 43% Sn, and the highest one's 53% Ru, 26% Sn and 21% Nb."], "on_the_method": {"known_error": "In our tests against measurements, in r²SCAN, electronic permittivities over 5, in transition metals' compounds, were typically 16% too high (12 crystals), and static ones from 20 to 40 were 16% off (20, mostly measured at room temperature)."}}, "run_times": {"this_property": ["r²SCAN DFPT Γ-point phonons, permittivity and Born charges with their ground state (12 atoms, 144 k-points, 9×9×9 k-mesh for the density and further k-points of its own for the field's response): 2.7 min on 16 vCPUs (AMD EPYC)."]}}